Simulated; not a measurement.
{"formula": "Sc3Al3C2O5", "space_group": "P6_3/mmc", "property": "orbital make-up of the electronic states", "method": {"name": "r²SCAN, with Löwdin's projections of the states", "program": "our DFT code", "known_error": "In our tests on 61 crystals, our DFT code and VASP agreed within 0.05 eV on a centre and 1 point on a share nine times in ten, but another choice of orbitals often changes a share by 10 to 60% of itself, and typically moves a centre by 0.1 eV, or by 0.3 for an early metal's d and 0.7 for a metal's p."}, "notes": ["Our DFT code projects the states on free atoms' orbitals, made orthogonal by Löwdin's method, and our own script averages over energy, so counts and shares are approximate.", "A shell's centre is the mean energy of the middle 80% of its filled states, over all its element's atoms, and its marks are the means around their 10% and 90% points. Its count includes its share of the bonds, so a formally empty shell has one too.", "Energies are from the valence-band top, and states are counted down to −12 eV. A shell may have gaps between its marks, so its centre is a mean and needn't be a level. Weight in a distant band can pull a mark far out, and the centre too.", "The shares of the highest filled and the lowest empty state are means over any states that are degenerate with them. Those within 0.3 eV can differ, since a flatter band nearby can outweigh that state.", "The rest of the states lies in shells that aren't named, such as most elements' outer s, or in no orbital, as between the atoms. Most metals' empty p shells aren't projected on, so their neighbours' counts and shares take in part of that weight.", "The d shell of Sc is wide enough to take in part of the neighbours' states, so its weight in the filled states can be too high."], "caution": "Some of these results are doubtful; see the notes after them.", "values": {"filled_shells": {"Sc 3d": {"electrons_per_atom": 1.3, "centre_eV": -5.28, "lower_mark_eV": -8.5, "upper_mark_eV": -1.8}, "Al 3p": {"electrons_per_atom": 1.1, "centre_eV": -6.36, "lower_mark_eV": -11.0, "upper_mark_eV": -1.8}, "C 2p": {"electrons_per_atom": 3.8, "centre_eV": -2.62, "lower_mark_eV": -5.3, "upper_mark_eV": -1.2}, "O 2p": {"electrons_per_atom": 5.1, "centre_eV": -6.26, "lower_mark_eV": -8.2, "upper_mark_eV": -4.5}}, "shares_within_0.3_eV_of_the_valence_band_top_percent": {"C 2p": 87, "Al 3p": 6, "Sc 3d": 3, "the rest": 3}, "shares_within_0.3_eV_of_the_conduction_band_bottom_percent": {"Sc 3d": 75, "C 2p": 8, "Al 3p": 5, "O 2p": 4, "the rest": 8}, "shares_of_the_highest_filled_state_percent": {"C 2p": 91, "Al 3p": 5, "Sc 3d": 1, "the rest": 3}, "shares_of_the_lowest_empty_state_percent": {"Sc 3d": 74, "C 2p": 8, "Al 3p": 6, "O 2p": 3, "the rest": 9}}, "structure": {"cell": {"a": 3.253, "c": 31.527}, "sites": [["Sc", "2a", 0, 0, 0], ["Sc", "4f", "1/3", "2/3", 0.1596], ["Al", "2b", 0, 0, 0.25], ["Al", "4f", "1/3", "2/3", 0.5692], ["C", "4f", "1/3", "2/3", 0.0464], ["O", "2c", "1/3", "2/3", 0.25], ["O", "4e", 0, 0, 0.1912], ["O", "4f", "1/3", "2/3", 0.6277]], "relaxed_in": "r²SCAN", "starting_structure": "a calculated one from the Materials Project"}, "ground_state": {"method": "r²SCAN", "program": "our DFT code", "energy_above_hull_meV_per_atom": 20, "magnetic_order": "none"}, "notes_on_the_results": {"notes": ["What a shell has below the lowest energy that is counted, as in the 2s bands of N, O and F, is left out, so its count can be short. That limit may run through a band here, so the marks and centres of Al 3p may depend on it.", "The remaining notes are on the crystal's structure and ground state.", "At its size, the gap in r²SCAN is typically 20 to 40% too narrow, by our tests, and can be under half the real one."]}, "run_times": {"this_property": ["Our DFT code, r²SCAN single point with density of states (26 atoms, 300 k-points, 1,200-point k-mesh for the density of states): 26 s on 16 vCPUs (AMD EPYC)."]}}